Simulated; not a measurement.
{"formula": "MgZnSe2", "space_group": "I-42d", "property": "point defect", "of": {"defect": "Se vacancy"}, "method": {"name": "HSE06 supercell at one k-point, with the atoms held where r²SCAN+rVV10 left them after a search in PBEsol, and corrected for its size", "program": "VASP 6.6.1, with our DFT code for the band gap and the permittivities, and pydefect 0.10.1 for the correction", "known_error": "Seven anion vacancies' levels were 0.5 eV from measured ones on average."}, "notes": ["Charges from +2 to −2 were calculated, in a supercell of 48 atoms whose images lie 10.8 Å apart. There, at one mean-value k-point, away from Γ, VASP relaxed 14 defect structures with PBEsol, and then, with r²SCAN+rVV10, the best at each charge that the defect held. A relaxation stops, often at its first step in the second functional, once it is predicted to gain under 4 meV more in the first or 8 meV in the second, and that gain is counted. One that runs out of steps may have up to 50 meV left. The size correction (after Kumagai and Oba) uses a static permittivity of 7.8 to 7.9 by axis.", "The remaining notes are on the crystal's structure and ground state.", "The gap in r²SCAN+rVV10 is typically 20 to 30% too narrow, by our tests."], "caution": "Some of these results are doubtful; see the notes after them.", "values": {"host_band_gap_eV": 3.06, "stable_charges": [2, 0, -1], "transition_levels": [{"charges": "+2/0", "above_valence_band_eV": 1.68, "below_conduction_band_eV": 1.38}, {"charges": "0/-1", "above_valence_band_eV": 3.01, "below_conduction_band_eV": 0.05}]}, "structure": {"cell": {"a": 5.8, "c": 11.514}, "sites": [["Mg", "4a", 0, 0, 0], ["Zn", "4b", 0, 0, 0.5], ["Se", "8d", 0.2657, 0.25, 0.125]], "relaxed_in": "r²SCAN+rVV10", "starting_structure": "a calculated one from the Alexandria database"}, "ground_state": {"method": "r²SCAN+rVV10", "program": "our DFT code", "energy_above_hull_meV_per_atom": 25, "magnetic_order": "none"}, "notes_on_the_results": {"notes": ["VASP then ran HSE06 on five of the defect's structures and on the perfect cell, with the atoms held. Those are the states that were stable in r²SCAN or might become so, and the hybrid hasn't tested any other charge. The valence-band top is the perfect cell's highest level, moved by r²SCAN's step from its k-point to the true top, and the gap of 3.1 eV is HSE06's by our DFT code.", "As the Fermi level rises through the gap, the defect's charge goes from +2 to 0, then −1. (+2/0) lies 1.68 eV above the valence-band top and 1.38 eV below the conduction-band bottom. It takes more than one electron at once (negative U), and there the charge +1 lies 0.21 eV higher. (0/−1) lies 3.01 eV above the valence-band top and 0.05 eV below the conduction-band bottom.", "Counting from the valence-band top, the study from r²SCAN+rVV10's energies, in the same gap, has (+2/0) at 1.56 eV; (0/−1) at 2.86 eV.", "At a charge of +2, its 2 nearest Zn (at first 2.45 Å away) move about 0.65 Å outwards, and its 2 nearest Mg (at first 2.56 Å away) move about 0.6 Å outwards. At a charge of 0, its 2 nearest Zn (at first 2.45 Å away) move about 0.6 Å inwards, and its 2 nearest Mg (at first 2.56 Å away) move about 0.15 Å inwards. At a charge of −1, with one unpaired electron and 54% of the atoms' spin on two Zn and two Mg, its 2 nearest Zn (at first 2.45 Å away) move by 0.5 to 0.7 Å inwards, and its 2 nearest Mg (at first 2.56 Å away) move about 0.3 Å inwards.", "The level (0/−1) lies so near the conduction-band bottom that the charge −1 may not be stable. HSE06 often makes so wide a gap too narrow, by a few tenths of an eV or, in the widest, by over 2 eV, so levels may lie further from one edge or both than is given, and one just inside the true gap may be missed.", "Another form of this crystal is 1 meV per atom lower, so this one may be unstable to a distortion that this supercell can't hold."]}, "run_times": {"this_property": ["Our DFT code, r²SCAN single point, 2 runs (8 atoms): 7 s (75 k-points) and 12 s (200 k-points) on 4 vCPUs (AMD EPYC).", "Our DFT code, r²SCAN single point with band energies, 3 runs (8 atoms): from 9 s (75 k-points, bands at 3 k-points) to 16 s (75 k-points, bands at 49 k-points) on 4 vCPUs (AMD EPYC), summing to 34 s.", "Our DFT code, HSE06 single point (8 atoms, 75 k-points): 32 s on 16 vCPUs (AMD EPYC).", "Our DFT code, r²SCAN DFPT Γ-point phonons, permittivity and Born charges with their ground state (8 atoms, 75 k-points, further k-points of its own for the field's response): 28 s on 16 vCPUs (AMD EPYC).", "pydefect, finite-size charge corrections, 18 runs: 2 to 4 s each on 4 vCPUs, summing to 46 s.", "Its runs, timed or not, include those on the perfect crystal, and the semilocal search for the defect's structures."]}}